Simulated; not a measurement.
{"formula": "C10H16ClNO", "space_group": "P2_1", "property": "spin–orbit splittings at the band edges", "method": {"name": "r²SCAN with spin–orbit coupling", "program": "dft", "known_error": "In our tests on 11 semiconductors with no atom heavier than tellurium, r²SCAN's split-off energies were typically 5% under the measured ones (in Carrier and Wei, arXiv:cond-mat/0403409), while its gaps are usually too narrow, and its spin splittings have had only one test against measurement (Sakano et al., arXiv:1205.3005)."}, "notes": ["The bands, and so the gap, were made self-consistent with spin–orbit coupling, with no atom moved.", "Coordinates of k are in the reciprocal axes of the conventional cell.", "The remaining notes are on the crystal's structure and ground state.", "In a crystal of molecules, the gap in r²SCAN+rVV10 was typically 35 to 45% narrower than by G₀W₀ in our tests."], "structure": {"cell": {"a": 7.135, "b": 6.122, "c": 12.126, "beta": 101.09}, "sites": [["C", "2a", 0.0438, 0, 0.3112], ["C", "2a", 0.1649, 0.3173, 0.9899], ["C", "2a", 0.2114, 0.6071, 0.456], ["C", "2a", 0.1972, 0.1623, 0.9119], ["C", "2a", 0.2235, 0.2769, 0.1043], ["C", "2a", 0.2277, 0.8812, 0.3041], ["C", "2a", 0.288, 0.9667, 0.9483], ["C", "2a", 0.3143, 0.0816, 0.1412], ["C", "2a", 0.3463, 0.9265, 0.0624], ["C", "2a", 0.3757, 0.0287, 0.2645], ["H", "2a", 0.015, 0.5742, 0.7698], ["H", "2a", 0.0715, 0.1299, 0.3736], ["H", "2a", 0.0633, 0.3895, 0.667], ["H", "2a", 0.0666, 0.6579, 0.4591], ["H", "2a", 0.0941, 0.4703, 0.9628], ["H", "2a", 0.1567, 0.193, 0.8225], ["H", "2a", 0.1983, 0.3971, 0.1655], ["H", "2a", 0.2102, 0.4711, 0.3982], ["H", "2a", 0.2011, 0.7409, 0.2474], ["H", "2a", 0.2859, 0.5598, 0.5395], ["H", "2a", 0.3288, 0.9143, 0.4774], ["H", "2a", 0.3155, 0.847, 0.8873], ["H", "2a", 0.4187, 0.7747, 0.0905], ["H", "2a", 0.4537, 0.7362, 0.4128], ["H", "2a", 0.5, 0.3076, 0.3236], ["H", "2a", 0.5102, 0.9362, 0.2749], ["O", "2a", 0.3966, 0.2119, 0.3369], ["N", "2a", 0.3171, 0.7913, 0.4172], ["Cl", "2a", 0.3058, 0.0734, 0.6306]], "relaxed_in": "r²SCAN+rVV10", "starting_structure": "a measured one from the Crystallography Open Database"}, "values": {"r²SCAN_gap_without_the_coupling_eV": 4.42, "r²SCAN_gap_with_the_coupling_eV": 4.42, "valence_top_at": "Γ", "conduction_bottom_at": "Γ", "valence_spin_splitting_meV": 0, "valence_spin_splitting_coefficient_α_eV_Å": "under 0.05", "conduction_spin_splitting_meV": 0, "conduction_spin_splitting_coefficient_α_eV_Å": "under 0.05"}, "ground_state": {"method": "r²SCAN+rVV10", "program": "dft", "energy_above_hull_meV_per_atom": 128, "magnetic_order": "none"}, "notes_on_the_results": {"notes": ["Without the coupling, neither edge is a threefold level that lies clear of the other bands, so no split-off energy is given.", "Spins at the valence edge: the band's two branches lie within 1 meV of each other. Near Γ they have no splitting that is linear in k, or one with a coefficient under 0.05 eV Å.", "Spins at the conduction edge: the band's two branches lie within 1 meV of each other. Near the zone-boundary point k = (0, 0, 0.5) they have no splitting that is linear in k, or one with a coefficient under 0.05 eV Å."]}, "run_times": {"this_property": ["r²SCAN single point, 2 runs (58 atoms): 9 s (18 k-points) and 19 s (90 k-points) on 16 vCPUs (AMD EPYC).", "r²SCAN single point with band energies, 2 runs (58 atoms, 18 k-points): 16 s (bands at 20 k-points) and 33 s (bands at 73 k-points) on 16 vCPUs (AMD EPYC).", "r²SCAN+SOC single point with band energies (58 atoms, 18 k-points, with a search for the band edges over many further k-points): 1.9 min on 16 vCPUs (AMD EPYC).", "Together these used 50 vCPU-minutes."]}}